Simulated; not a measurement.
{"formula": "IrSbSe", "space_group": "P2_13", "property": "point defect", "of": {"defect": "Se vacancy"}, "method": {"name": "DD-RSH-CAM supercell at one k-point, with the atoms held where r²SCAN left them after a search in PBEsol, and corrected for its size", "program": "VASP 6.6.1, with our DFT code for the band gap and the permittivities, our DFT code for the step to the valence-band top, and pydefect 0.10.1 for the correction", "known_error": "Seven anion vacancies' levels were 0.2 eV from measured ones on average. Any check of this hybrid's levels against measurement, here or in the notes, used r²SCAN's step from the supercell's highest filled level to the valence-band top. None was repeated with the hybrid's own step, which is used here. That step is calculated in our DFT code, and is taken to be the same in VASP."}, "notes": ["This method has missed carriers that trap themselves on low-spin Co in its oxides, so it may miss one on Ir here, and a level near a band edge may in truth be deeper.", "The remaining notes are on the crystal's structure and ground state.", "The gap in r²SCAN is typically 20 to 30% too narrow, by our tests."], "caution": "Some of these results are doubtful; see the notes after them.", "values": {"host_band_gap_eV": 1.71, "stable_charges": null, "transition_levels": [{"charges": "+2/+1", "above_valence_band_eV": 0.32, "below_conduction_band_eV": 1.39}, {"charges": "+1/0", "above_valence_band_eV": 0.41, "below_conduction_band_eV": 1.3}, {"charges": "0/-1", "above_valence_band_eV": null, "below_conduction_band_eV": null}]}, "structure": {"cell": {"a": 6.229}, "sites": [["Ir", "4a", 0.254, 0.254, 0.254], ["Sb", "4a", 0.626, 0.626, 0.626], ["Se", "4a", 0.8703, 0.8703, 0.8703]], "relaxed_in": "r²SCAN", "starting_structure": "a calculated one from the Materials Project"}, "ground_state": {"method": "r²SCAN", "program": "our DFT code", "energy_above_hull_meV_per_atom": 0, "magnetic_order": "none"}, "notes_on_the_results": {"notes": ["Charges from +2 to −2 were calculated, in a supercell of 48 atoms whose images lie 10.8 Å apart. There, at one mean-value k-point, away from Γ, VASP relaxed 14 defect structures with PBEsol, and then, with r²SCAN, the best at each charge that the defect held. A relaxation stops, often at its first step in the second functional, once it is predicted to gain under 4 meV more in the first or 8 meV in the second, and that gain is counted. One that runs out of steps may have up to 50 meV left. The size correction (after Kumagai and Oba) uses a static permittivity of 20.", "VASP then ran DD-RSH-CAM on four of the defect's structures and on the perfect cell, with the atoms held. Those are the states that were stable in r²SCAN or might become so, and the hybrid hasn't tested any other charge. The valence-band top is the perfect cell's highest level, moved by DD-RSH-CAM's own step from its k-point to the true top, and the gap of 1.7 eV is DD-RSH-CAM's by our DFT code. These values leave out spin–orbit coupling, which narrows the ground state's gap by 0.07 eV. The step from the perfect cell's highest filled level to the valence-band top is 0.34 eV, by two DD-RSH-CAM runs in our DFT code on r²SCAN's structures: the perfect supercell at its one k-point, and the crystal's own cell on a k-mesh. Having only one k-point shifts that level, usually downwards through the exact exchange, and counting the step from it cancels that error. DD-RSH-CAM's share of exact exchange falls from 100% at short range to 6% at long range, which is the inverse of the crystal's electronic permittivity, and is half way between at 0.4 Å. Where a band edge is made of d levels whose shell isn't full, DD-RSH-CAM's gap can be far too wide: by 1 to 3 eV in the monoxides from MnO to NiO (Liu et al., 2020, J. Phys.: Condens. Matter 32, 015502). In our tests it is 0.7 eV too wide in TiO₂, whose shell is empty, and in LiCoO₂, whose cobalt has no moment, it is 6.5 eV where HSE06 gives 4.2.", "A carrier is widely spread in the hybrid. In so small a cell its exchange with itself and the size correction then make its level too deep, so that isn't settled.", "As the Fermi level rises through the gap, the defect's charge seems to go from +2 to +1, then 0, then −1. (+2/+1) lies 0.32 eV above the valence-band top and 1.39 eV below the conduction-band bottom. (+1/0) lies 0.41 eV above the valence-band top and 1.30 eV below the conduction-band bottom. (0/−1) isn't settled, and came out 1.26 eV above the valence-band top and 0.45 eV below the conduction-band bottom.", "Counting from the valence-band top, the study from r²SCAN's energies, in HSE06's gap of 1.9 eV, has (+2/+1) at 0.49 eV; (+1/0) at 0.58 eV; (0/−1) at 1.57 eV. That puts (+2/+1) 1.42 eV, (+1/0) 1.32 eV and (0/−1) 0.34 eV below HSE06's conduction-band bottom.", "At a charge of 0, its 3 nearest Ir (at first 2.57 Å away) move about 0.05 Å outwards, and its nearest Sb (at first 2.64 Å away) moves about 0.45 Å inwards. At a charge of −1, with one unpaired electron and 51% of the atoms' spin on four Ir, its 3 nearest Ir (at first 2.57 Å away) move about 0.05 Å outwards, and its nearest Sb (at first 2.64 Å away) moves about 0.4 Å inwards. At a charge of +1, with one unpaired electron, its 3 nearest Ir (at first 2.57 Å away) move about 0.1 Å outwards, and its nearest Sb (at first 2.64 Å away) moves about 0.1 Å inwards. At a charge of +2, its 3 nearest Ir (at first 2.57 Å away) move about 0.1 Å outwards, and its nearest Sb (at first 2.64 Å away) moves about 0.1 Å outwards.", "At a charge of −1 a carrier has a wide orbital, which in so small a cell gains up to 0.12 eV too much by exchange with itself, so it may be bound that much less.", "The charge +1 is stable by only 0.04 eV, which is within this method's error, so it may not be stable at all.", "Another form of this crystal is 2 meV per atom lower, so this one may be unstable to a distortion that this supercell can't hold."]}, "run_times": {"this_property": ["Our DFT code, r²SCAN DFPT permittivity and Born charges with their ground state (12 atoms, 54 k-points, further k-points of its own for the field's response): 28 s on 16 vCPUs (AMD EPYC).", "Our DFT code, RPA@r²SCAN dielectric matrix at one q-point with its ground state (12 atoms, 4 k-points, 1,008 empty bands, 150 eV screening cutoff): 23 s on 16 vCPUs (AMD EPYC).", "Our DFT code, DD-RSH-CAM single point (12 atoms, 54 k-points): 66 s on 16 vCPUs (AMD EPYC).", "Our DFT code, DD-RSH-CAM's screened stand-in single point with band energies (12 atoms, 54 k-points, bands at 4 k-points): 2.0 min on 16 vCPUs (AMD EPYC).", "Our DFT code, r²SCAN single point (12 atoms, 54 k-points): 10 s on 4 vCPUs (AMD EPYC).", "Our DFT code, HSE06 single point with band energies (12 atoms, 54 k-points, bands at 4 k-points): 95 s on 16 vCPUs (AMD EPYC).", "Our DFT code, r²SCAN single point with band energies (12 atoms, 5×5×5 k-mesh, bands at 4 k-points): 13 s on 4 vCPUs (AMD EPYC).", "Our DFT code, r²SCAN DFPT Γ-point phonons, permittivity and Born charges with their ground state (12 atoms, 54 k-points, further k-points of its own for the field's response): 41 s on 16 vCPUs (AMD EPYC).", "pydefect, finite-size charge corrections, 18 runs: 2 to 3 s each on 4 vCPUs, summing to 41 s.", "Our DFT code, DD-RSH-CAM single point of the perfect supercell for the step to the valence-band top (48 atoms, 1 k-point): 48 s on 16 vCPUs (Intel Xeon).", "Our DFT code, DD-RSH-CAM single point with band edges for the step to the valence-band top (12 atoms, 64 k-points): 2.5 min on 16 vCPUs (Intel Xeon).", "Its runs, timed or not, include those on the perfect crystal, and the semilocal search for the defect's structures."]}}